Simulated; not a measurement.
{"formula": "HgAl2TeSe3", "space_group": "P1", "property": "relaxed structure and formation energy", "method": {"name": "r²SCAN+rVV10", "program": "dft"}, "notes": ["A learned potential took the relaxation's first steps, and DFT finished it. No distortion of lower symmetry was looked for, except any that an order of spins or orbitals brings, so the crystal may be unstable against one.", "The values with spin–orbit coupling rest on a further run, with no atom moved. All the others leave it out.", "The hull is built from a list of measured and predicted phases of these elements, in the same method. Most of those were relaxed by a learned potential and then loosely by DFT, which in a few left the potential's cell as it was.", "A label such as Al1 counts that element's sites, in the structure's order.", "Our list of phases has no other structure of this formula, so none was compared.", "The gap in r²SCAN+rVV10 is typically 20 to 30% too narrow, by our tests.", "With spin–orbit coupling a gap in r²SCAN+rVV10 is usually too narrow, so it needn't be nearer the real one than the gap without."], "structure": {"cell": {"a": 5.852, "b": 5.915, "c": 6.811, "alpha": 114.11, "beta": 114.37, "gamma": 91.34}, "sites": [["Hg", "1a", 0, 0, 0], ["Al", "1a", 0.2392, 0.737, 0.4954], ["Al", "1a", 0.4991, 0.5194, 0.0155], ["Te", "1a", 0.6056, 0.1471, 0.7153], ["Se", "1a", 0.1328, 0.5971, 0.739], ["Se", "1a", 0.4052, 0.4097, 0.2806], ["Se", "1a", 0.871, 0.8688, 0.2816]], "relaxed_in": "r²SCAN+rVV10", "before_relaxation": {"source": "a calculated one from the Open Quantum Materials Database", "space_group": "P1", "cell": {"a": 5.928, "b": 6.007, "c": 6.88, "alpha": 114.06, "beta": 114.34, "gamma": 91.33}, "sites": [["Hg", "1a", 0, 0, 0], ["Al", "1a", 0.2365, 0.7365, 0.494], ["Al", "1a", 0.4968, 0.5179, 0.0132], ["Te", "1a", 0.6019, 0.1447, 0.7141], ["Se", "1a", 0.1314, 0.5963, 0.7378], ["Se", "1a", 0.403, 0.4108, 0.2797], ["Se", "1a", 0.8677, 0.8659, 0.2806]]}}, "values": {"formation_energy_eV_per_atom": -0.715, "energy_above_hull_meV_per_atom": 43, "cohesive_energy_eV_per_atom": 3.41, "band_gap_eV": 1.72, "gap_is_direct": true, "least_direct_gap_eV": 1.72, "density_g_per_cm3": 5.39, "volume_Å3_per_atom": 27.25, "magnetic_order": "none", "formation_energy_with_spin_orbit_eV_per_atom": -0.716, "band_gap_with_spin_orbit_eV": 1.61, "least_direct_gap_with_spin_orbit_eV": 1.61, "dimensions_of_bonding": 3, "is_polar": true, "nearest_neighbours_Å": {"Al–Se": 2.4, "Al–Te": 2.62, "Hg–Se": 2.68}, "neighbours": {"Hg": "3 Se (1 at 2.68, 1 at 2.69 and 1 at 2.71 Å) and 1 Te at 2.76 Å [HgSe₃Te tetrahedron, angles 106 to 113°]", "Al1 and Al2": "3 Se at 2.40 to 2.41 Å and 1 Te at 2.62 Å [AlSe₃Te tetrahedron, angles 101 to 121°]", "Te": "2 Al at 2.62 Å and 1 Hg at 2.76 Å", "Se1, Se2 and Se3": "2 Al at 2.40 to 2.41 Å (110 to 112° apart) and 1 Hg at 2.68 to 2.71 Å"}, "shortest_distances_of_other_pairs_Å": {"Al–Al": 3.93, "Hg–Al": 3.99}, "lowest_mixture_of_other_formulas": [{"formula": "Al2Se3", "space_group": "Pnma", "share_of_atoms": 0.714, "formation_energy_eV_per_atom": -0.996, "structure_is_by_analogy": true}, {"formula": "HgTe", "space_group": "F-43m", "share_of_atoms": 0.286, "formation_energy_eV_per_atom": -0.161, "structure_is_from": "the Materials Project"}], "energy_above_that_mixture_meV_per_atom": 43}, "notes_on_the_results": {"notes": ["Through its 1 Te and 3 Se, Hg shares corners with 8 Al. Through its 1 Te and 3 Se, each Al shares corners with 4 Hg and 4 Al (Al–Se/Te–Al 109 to 112°).", "The formation energy is relative to solid Hg, fcc Al, trigonal Te and trigonal Se.", "The Al₂Se₃ in the mixture lies 5 meV per atom below a measured form, which is in space group Cc (COD 2310488).", "No moments survive from a start with parallel spins.", "The band gap is direct, at Γ."], "on_the_method": {"known_error": "On compounds with a large volume per atom in our tests, it missed measured formation enthalpies by 0.06 eV per atom and volumes by 1.7% on average. Its competing phases and elements may have used any of our builds. Put on one zero, their energies agreed within 0.13 meV per atom in nine of ten, but about one magnetic run in fifty ended in another state."}}, "run_times": {"relaxation_and_ground_state": ["The learned potential PET-MAD, first guess at the structure, which DFT may not use (7 atoms): 11 s on 4 vCPUs (AMD EPYC).", "r²SCAN+rVV10 single point, 2 runs (7 atoms): 15 s (36 k-points) and 40 s (4×4×4 k-mesh, spin-polarised) on 4 vCPUs (Intel Xeon).", "r²SCAN+rVV10 single point (7 atoms, 252 k-points): 24 s on 16 vCPUs (Intel Xeon).", "r²SCAN+rVV10 relaxation (7 atoms, 4×4×4 k-mesh, 6 steps): 10 s on 16 vCPUs (Intel Xeon).", "r²SCAN+rVV10 single point with band energies (7 atoms, 4×4×4 k-mesh, bands at 196 k-points): 21 s on 16 vCPUs (Intel Xeon).", "r²SCAN+rVV10 single point with band energies, 2 runs (7 atoms, 4×4×4 k-mesh): 26 s (bands at 15 k-points) and 32 s (bands at 52 k-points) on 4 vCPUs (Intel Xeon).", "r²SCAN+rVV10+SOC single point with band energies, 2 runs (7 atoms, 36 k-points): 9 s (bands at 11 k-points) and 25 s (with a search for the band edges over many further k-points) on 16 vCPUs (Intel Xeon).", "Together these used 32 vCPU-minutes."]}}